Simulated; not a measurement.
{"formula": "Ba2GaTiTe5", "space_group": "Cmc2_1", "property": "band gap and magnetic moments under pressure", "method": {"name": "r²SCAN+rVV10, from cells of slightly less and more volume with the shape and atoms relaxed, at 0 K", "program": "dft", "known_error": "In our tests of r²SCAN on nine mostly stiff crystals without moments, the gap's dE/d ln V was on average 1.0 eV from the measured one and its dE/dP 7 meV per GPa, though a soft crystal's error per GPa can be many times that, and those tests say nothing of a magnet's slopes."}, "notes": ["The slopes leave out spin–orbit coupling, which can change them.", "The remaining notes are on the crystal's structure and ground state.", "Without a U, the gap in r²SCAN+rVV10 of a compound with moments on an open d shell can be several times too narrow.", "r²SCAN+rVV10 can choose the wrong magnetic order, or give one to a crystal that really has none."], "caution": "Some of these results are doubtful; see the notes after them.", "structure": {"cell": {"a": 4.405, "b": 19.767, "c": 13.873}, "sites": [["Ba", "4a", 0, 0.1243, 0], ["Ba", "4a", 0, 0.1328, 0.3787], ["Ga", "4a", 0, 0.4383, 0.2619], ["Ti", "4a", 0, 0.2089, 0.6699], ["Te", "4a", 0, 0.0535, 0.6516], ["Te", "4a", 0, 0.2964, 0.0412], ["Te", "4a", 0, 0.308, 0.3125], ["Te", "4a", 0, 0.3467, 0.6871], ["Te", "4a", 0, 0.5018, 0.4234]], "relaxed_in": "r²SCAN+rVV10", "starting_structure": "a calculated one from the Alexandria database"}, "values": {"gap_slope_with_pressure_meV_per_GPa": -28.2, "gap_slope_with_log_volume_eV": 0.92, "least_direct_gap_slope_with_log_volume_eV": 0.87, "log_moment_slope_with_log_volume": 0.21, "hydrostatic_bulk_modulus_GPa": 32.7}, "ground_state": {"method": "r²SCAN+rVV10", "program": "dft", "energy_above_hull_meV_per_atom": 36, "band_gap_eV": 0.39, "band_gap_with_spin_orbit_eV": 0.4, "magnetic_order": "antiferromagnetic", "kind_of_order_is_decided_in_this_method": false}, "notes_on_the_results": {"notes": ["With 1% less and more volume (steps of 0.01 in ln V), and the shape and atoms relaxed, in the same magnetic order, the pressure changes by +0.34 and −0.32 GPa, which is a bulk modulus of 32.7 GPa. Each 1% of volume changes a by 0.20%, b by 0.49% and c by 0.32%.", "The r²SCAN+rVV10 gap changes by −9 meV when squeezed and by +10 meV when stretched, so dE/d ln V is 0.92 eV and dE/dP is −28.2 meV per GPa.", "The least direct gap changes by −9 meV when squeezed and by +9 meV when stretched, so its dE/d ln V is 0.87 eV and its dE/dP is −26.5 meV per GPa.", "The integral of the spin density's size, which is 0.16 μB per atom, changes by −0.21% when squeezed and by +0.20% when stretched, so d ln m/d ln V is 0.21.", "A slope of under 1 eV in the volume is within the method's error, so even its sign is unsure.", "The remaining notes are on the crystal's structure and ground state.", "The magnetic order is undecided, since the lowest states are too close to rank with confidence."]}, "run_times": {"this_property": ["r²SCAN+rVV10 relaxation in a fixed cell, 6 runs (36 atoms, 42 k-points, spin-polarised): from 68 s (1 step) to 3.5 min (6 steps) on 16 vCPUs (AMD EPYC), summing to 13 min.", "r²SCAN+rVV10 single point with band energies, 3 runs (36 atoms, 42 k-points, bands at 26 k-points, spin-polarised): 83 s to 3.9 min each on 16 vCPUs, summing to 7.0 min.", "Together these used 5.4 vCPU-hours."]}}